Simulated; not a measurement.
{"formula": "Y2CuInTe4", "space_group": "Cmcm", "property": "band gap under pressure", "method": {"name": "r²SCAN+rVV10, from cells of slightly less and more volume with the shape and atoms relaxed, at 0 K", "program": "dft", "known_error": "In our tests of r²SCAN on nine mostly stiff crystals without moments, the gap's dE/d ln V was on average 1.0 eV from the measured one and its dE/dP 7 meV per GPa, though a soft crystal's error per GPa can be many times that."}, "notes": ["The slopes leave out spin–orbit coupling, which can change them.", "The remaining notes are on the crystal's structure and ground state.", "r²SCAN+rVV10 puts Cu's and Ag's filled d levels too high, so such a compound's gap is typically 0.6 to 1.1 eV too narrow, and can close."], "caution": "Some of these results are doubtful; see the notes after them.", "values": {"gap_slope_with_pressure_meV_per_GPa": -96.1, "gap_slope_with_log_volume_eV": 4.03, "least_direct_gap_slope_with_log_volume_eV": null, "hydrostatic_bulk_modulus_GPa": 41.9}, "structure": {"cell": {"a": 4.31, "b": 14.752, "c": 15.129}, "sites": [["Y", "8f", 0, 0.3644, 0.0661], ["Cu", "4c", 0, 0.843, 0.25], ["In", "4c", 0, 0.1135, 0.25], ["Te", "4a", 0, 0, 0], ["Te", "4c", 0, 0.4439, 0.25], ["Te", "8f", 0, 0.2721, 0.6176]], "relaxed_in": "r²SCAN+rVV10", "starting_structure": "a calculated one from the Alexandria database"}, "ground_state": {"method": "r²SCAN+rVV10", "program": "dft", "energy_above_hull_meV_per_atom": 62, "band_gap_eV": 0.47, "band_gap_with_spin_orbit_eV": 0.44, "magnetic_order": "none"}, "notes_on_the_results": {"notes": ["With 2% less and more volume (steps of 0.02 in ln V), and the shape and atoms relaxed, the pressure changes by +0.88 and −0.80 GPa, which is a bulk modulus of 41.9 GPa. Each 1% of volume changes a by 0.30%, b by 0.37% and c by 0.33%.", "The r²SCAN+rVV10 gap changes by −83 meV when squeezed and by +78 meV when stretched, so dE/d ln V is 4.03 eV and dE/dP is −96.1 meV per GPa.", "The least direct gap changes by −71 meV when squeezed and by +51 meV when stretched. Those make no single slope. The squeezed side alone gives a dE/d ln V of 3.54 eV and the stretched side 2.53, and neither counts as a result."]}, "run_times": {"this_property": ["r²SCAN+rVV10 relaxation in a fixed cell, 6 runs (16 atoms, 80 k-points): from 9 s (1 step) to 59 s (4 steps) on 16 vCPUs, summing to 3.0 min.", "r²SCAN+rVV10 single point with band energies, 3 runs (16 atoms, bands at 32 k-points): from 9 s (48 k-points) to 23 s (54 k-points) on 16 vCPUs (Intel Xeon), summing to 46 s.", "Together these used 61 vCPU-minutes."]}}